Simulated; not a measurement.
{"formula": "BaLaAlTe4", "space_group": "P2_1/m", "property": "band gap", "method": {"name": "HSE06, without phonons or spin–orbit coupling, but for the values that name the coupling", "program": "dft", "known_error": "In our tests on 150 semiconductors to which it gave 1 to 4 eV, HSE06 missed the measured gap by 0.3 eV on average, and was up to about 1 eV too narrow in ionic ones."}, "notes": ["HSE06's band edges were sought on its k-mesh, at points where the ground state's bands lie at or near their edges, and where its own levels pointed to a narrower gap. So a place that symmetry doesn't fix is usually taken from those bands, and is only rough.", "The change that spin–orbit coupling makes to the gap is from HSE06 made self-consistent with it.", "In our tests on 16 gaps under 4 eV, HSE06 with the coupling was 0.2 eV narrower than measured on average, and it can be 1 eV narrower in an ionic crystal.", "Coordinates of k are in the reciprocal axes of the conventional cell."], "values": {"band_gap_eV": 1.25, "gap_type": "indirect", "valence_top_at": "Γ", "conduction_bottom_at": "zone-boundary point k = (0.5, 0, 0)", "least_direct_gap_eV": 1.63, "least_direct_gap_at": "near k = (0.39, 0, −0.02)", "band_gap_with_spin_orbit_eV": 1.09, "least_direct_gap_with_spin_orbit_eV": 1.57}, "structure": {"cell": {"a": 7.41, "b": 7.55, "c": 9.307, "beta": 107.71}, "sites": [["Ba", "2e", 0.2405, 0.25, 0.0587], ["La", "2e", 0.2339, 0.25, 0.558], ["Al", "2e", 0.7724, 0.25, 0.684], ["Te", "2e", 0.5703, 0.25, 0.4046], ["Te", "2e", 0.5831, 0.25, 0.8756], ["Te", "4f", 0.0126, 0.5108, 0.7342]], "relaxed_in": "r²SCAN+rVV10", "starting_structure": "a calculated one from the Alexandria database"}, "ground_state": {"method": "r²SCAN+rVV10", "program": "dft", "energy_above_hull_meV_per_atom": 40, "band_gap_eV": 0.98, "band_gap_with_spin_orbit_eV": 0.85, "magnetic_order": "none"}, "run_times": {"this_property": ["HSE06 single point with band energies (14 atoms, 30 k-points, bands at 4 k-points): 26 s on 32 vCPUs (AMD EPYC).", "HSE06 single point with band energies (14 atoms, 12 k-points, bands at 2 k-points): 23 s on 16 vCPUs (AMD EPYC).", "HSE06+SOC single point with band energies (14 atoms, 12 k-points, bands at 2 k-points): 1.8 min on 32 vCPUs (AMD EPYC).", "Together these used 78 vCPU-minutes."]}}